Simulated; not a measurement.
{"formula": "Y4SiSb2", "space_group": "I-42d", "property": "magnetic moments under pressure", "method": {"name": "r²SCAN+rVV10, from cells of slightly less and more volume with the shape and atoms relaxed, at 0 K", "program": "dft", "known_error": "In our tests of r²SCAN on three strongly magnetic metals, the net moment's fall with pressure was within 12% of the measured one in two of them, but three times too small in YFe₂, and in 29 crystals whose d ln m/d ln V was 1 or more, another meta-GGA found no magnetic order in half, and typically differed by a factor of two in the rest."}, "notes": ["The values leave out spin–orbit coupling."], "caution": "The crystal's structure or ground state is in some doubt; see the notes after the results.", "structure": {"cell": {"a": 8.963, "c": 9.242}, "sites": [["Y", "16e", 0.0695, 0.1909, 0.2966], ["Si", "4a", 0, 0, 0], ["Sb", "8d", 0.3847, 0.25, 0.125]], "relaxed_in": "r²SCAN+rVV10", "starting_structure": "a guess, made by putting other elements into a known structure and scaling its cell"}, "values": {"log_moment_slope_with_log_volume": 1.62, "hydrostatic_bulk_modulus_GPa": 70.1}, "ground_state": {"method": "r²SCAN+rVV10", "program": "dft", "energy_above_hull_meV_per_atom": 44, "magnetic_order": "ferromagnetic"}, "notes_on_the_results": {"notes": ["With 2% less and more volume (steps of 0.02 in ln V), and the shape and atoms relaxed, in the same magnetic order, the pressure changes by +1.46 and −1.35 GPa, which is a bulk modulus of 70.1 GPa. Each 1% of volume changes a by 0.31% and c by 0.39%.", "The integral of the spin density's size, which is 0.30 μB per atom, changes by −3.70% when squeezed and by +2.78% when stretched, so d ln m/d ln V is 1.62. The net moment changes by −0.064 and +0.047 μB per formula unit.", "The remaining notes are on the crystal's structure and ground state.", "DFT often gives a metal weak moments that the real one lacks, so this one's may not be real."]}, "run_times": {"this_property": ["r²SCAN+rVV10 relaxation in a fixed cell, 5 runs (14 atoms, 256 k-points, spin-polarised): from 29 s (1 step) to 61 s (4 steps) on 16 vCPUs (AMD EPYC), summing to 4.1 min."]}}